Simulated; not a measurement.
{"formula": "TiVGeC", "space_group": "P6_3mc", "property": "magnetic moments under pressure", "method": {"name": "r²SCAN, from cells of slightly less and more volume with the shape and atoms relaxed, at 0 K", "program": "dft", "known_error": "In our tests of r²SCAN on three strongly magnetic metals, the net moment's fall with pressure was within 12% of the measured one in two of them, but three times too small in YFe₂, and in 29 crystals whose d ln m/d ln V was 1 or more, another meta-GGA found no magnetic order in half, and typically differed by a factor of two in the rest."}, "caution": "The crystal's structure or ground state is in some doubt; see the notes after the results.", "values": {"log_moment_slope_with_log_volume": 3.3, "hydrostatic_bulk_modulus_GPa": 178}, "structure": {"cell": {"a": 3.031, "c": 12.557}, "sites": [["Ti", "2b", "1/3", "2/3", 0], ["V", "2b", "1/3", "2/3", 0.3216], ["Ge", "2b", "1/3", "2/3", 0.6657], ["C", "2a", 0, 0, 0.4064]], "relaxed_in": "r²SCAN", "starting_structure": "a calculated one from the Open Quantum Materials Database"}, "ground_state": {"method": "r²SCAN", "program": "dft", "energy_above_hull_meV_per_atom": 11, "magnetic_order": "ferromagnetic", "kind_of_order_is_decided_in_this_method": false}, "notes_on_the_results": {"notes": ["With 2% less and more volume (steps of 0.02 in ln V), and the shape and atoms relaxed, in the same magnetic order, the pressure changes by +3.73 and −3.40 GPa, which is a bulk modulus of 178 GPa. Each 1% of volume changes a by 0.36% and c by 0.28%.", "The integral of the spin density's size, which is 0.15 μB per atom, changes by −6.34% when squeezed and by +6.87% when stretched, so d ln m/d ln V is 3.30. The net moment changes by −0.024 and +0.025 μB per formula unit.", "The remaining notes are on the crystal's structure and ground state.", "The magnetic order is undecided, since the lowest states are too close to rank with confidence. DFT often gives a metal weak moments that the real one lacks, so this one's may not be real."]}, "run_times": {"this_property": ["r²SCAN relaxation in a fixed cell, 5 runs (8 atoms, 1,024 k-points, spin-polarised): from 10 s (3 steps) to 60 s (4 steps) on 16 vCPUs, summing to 2.0 min."]}}